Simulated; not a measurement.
{"formula": "LaFe4Sb12", "space_group": "Im-3", "property": "the elastic constants, and the bulk, shear and Young's moduli", "method": {"name": "small strains, starting from the crystal as relaxed in r²SCAN+rVV10", "program": "our DFT code", "run_in": "r²SCAN+rVV10", "as_run": ["Our DFT code strained the relaxed crystal, in r²SCAN+rVV10."], "in_general": "The cell is strained slightly along each independent direction, its atoms are relaxed, and the elastic constants are read from the stresses, in the ground state's own method and magnetic order. The moduli are Hill's means for a dense polycrystal at 0 K. They say how a perfect crystal gives at first, and nothing of when it yields or breaks. Our DFT code, VASP or ABINIT gives the forces and stresses, and our own scripts fit the constants to them. Outside our DFT code they also relax the atoms, and they correct VASP's stress for its cutoff."}, "notes": ["Our DFT code strained the relaxed crystal, in r²SCAN+rVV10."], "caution": "Some of these results are doubtful; see the notes after them.", "structure": {"cell": {"a": 9.129}, "sites": [["La", "2a", 0, 0, 0], ["Fe", "8c", 0.25, 0.25, 0.25], ["Sb", "24g", 0, 0.1616, 0.3365]], "relaxed_in": "r²SCAN+rVV10", "starting_structure": "a calculated one from the Materials Project"}, "values": {"bulk_modulus_in_GPa": 79, "shear_modulus_in_GPa": 67, "Young's_modulus_in_GPa": 156}, "notes_on_the_results": {"notes": ["Elastic constants in GPa (atoms relaxed under strains of about 2%): C₁₁ = 197, C₁₂ = 19.9, C₄₄ = 54.8.", "A polycrystal, by Hill's mean: bulk modulus 79.0 GPa, shear modulus 66.5 GPa, Young's modulus 156 GPa, Poisson's ratio 0.17.", "The constants are rough, as the moments change abruptly under strain."], "on_the_method": {"caveats": ["The constants are rough, as the moments change abruptly under strain."]}}, "run_times": {"this_calculation": ["Our DFT code, r²SCAN+rVV10 relaxation in a fixed cell for the elastic constants, 2 runs (34 atoms, 7×7×7 k-mesh, spin-polarised): 33 min (5 steps) and 2.1 h (8 steps) on 32 vCPUs.", "Our DFT code, r²SCAN+rVV10 relaxation in a fixed cell for the elastic constants (34 atoms, 7×7×7 k-mesh, spin-polarised, 3 steps): 5.6 min on 16 vCPUs (AMD EPYC).", "Together these used 86 vCPU-hours."]}}